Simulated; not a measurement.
{"formula": "K2Pd2NpSe4", "space_group": "C2/m", "property": "orbital make-up of the electronic states", "method": {"name": "r²SCAN+rVV10, with Löwdin's projections of the states", "program": "our DFT code", "known_error": "In our tests on 61 crystals, our DFT code and VASP agreed within 0.05 eV on a centre and 1 point on a share nine times in ten, but another choice of orbitals often changes a share by 10 to 60% of itself, and typically moves a centre by 0.1 eV, or by 0.3 for an early metal's d and 0.7 for a metal's p."}, "notes": ["Our DFT code projects the states on free atoms' orbitals, made orthogonal by Löwdin's method, and our own script averages over energy, so counts and shares are approximate.", "A shell's centre is the mean energy of the middle 80% of its filled states, over all its element's atoms, and its marks are the means around their 10% and 90% points. Its count includes its share of the bonds, so a formally empty shell has one too.", "Energies are from the Fermi level, and states are counted down to −12 eV, or −17 for K 3p, Np 6d and Se 4p. A shell may have gaps between its marks, so its centre is a mean and needn't be a level. Weight in a distant band can pull a mark far out, and the centre too.", "In reality the 5f states of Np are much changed by spin–orbit coupling and by correlation, which are left out, so their figures are only a rough guide.", "Densities of states are of both spins, and are converged to about 5%, except beside narrow peaks and in dips. Those at the Fermi level are averaged over about 0.1 eV, so beside a steep edge they take in its tail.", "The empty d shell of K isn't projected on, though those of Ca, Sr and Ba are. So the other atoms' figures take in part of that weight, and can read up to about a fifth higher than they would beside one of those three.", "The rest of the states lies in shells that aren't named, such as most elements' outer s, or in no orbital, as between the atoms. Most metals' empty p shells aren't projected on, so their neighbours' counts and shares take in part of that weight.", "The d shell of Np is wide enough to take in part of the neighbours' states, so its weight in the filled states and at the Fermi level can be too high.", "These states are calculated without spin–orbit coupling, which would split Se 4p.", "The remaining notes are on the crystal's structure and ground state.", "A partly filled 5f shell has several states in r²SCAN, and a calculation can end in one that is up to 0.1 eV per atom above the lowest, with another gap and another ranking of the magnetic orders. In our tests, r²SCAN's volumes for metals with moments on uranium, plutonium or americium ran from 6% too small to 15% too large.", "The ground state's moments on neptunium are the spins alone, without the orbital moments that spin–orbit coupling brings. The real moments on neptunium, and their order, may be quite different, and in many such metals they vanish.", "DFT can miss strong correlation in the 5f bands of neptunium, so the real states at the Fermi level may be quite different.", "r²SCAN+rVV10 can give a metal moments that are too large, or that the real one lacks, and can choose the wrong order."], "structure": {"cell": {"a": 15.046, "b": 4.114, "c": 7.806, "beta": 109.96}, "sites": [["K", "4i", 0.1311, 0, 0.5711], ["Pd", "4i", 0.3106, 0, -0.0069], ["Np", "2a", 0, 0, 0], ["Se", "4i", 0.198, 0, 0.1906], ["Se", "4i", 0.4857, 0, 0.2416]], "relaxed_in": "r²SCAN+rVV10", "starting_structure": "a calculated one from the Alexandria database"}, "values": {"filled_shells": {"K 3p": {"electrons_per_atom": 6.0, "centre_eV": -14.18, "lower_mark_eV": -14.3, "upper_mark_eV": -13.9}, "Pd 4d": {"electrons_per_atom": 9.2, "centre_eV": -2.56, "lower_mark_eV": -4.6, "upper_mark_eV": -0.7}, "Np 6d": {"electrons_per_atom": 2.4, "centre_eV": null, "lower_mark_eV": null, "upper_mark_eV": -1.1}, "Np 5f": {"electrons_per_atom": 4.0, "centre_eV": -0.95, "lower_mark_eV": -2.1, "upper_mark_eV": -0.4}, "Se 4p": {"electrons_per_atom": 4.6, "centre_eV": -2.94, "lower_mark_eV": -4.8, "upper_mark_eV": -0.7}}, "states_at_the_fermi_level_per_eV_per_atom": 0.57, "mean_states_per_eV_per_atom_in_ranges_from_the_fermi_level": {"−1.5 to 0 eV": 0.92, "−0.3 to 0 eV": 0.67, "0 to 0.3 eV": 0.42, "0 to 1.5 eV": 0.42}, "shares_at_the_fermi_level_percent": {"Se 4p": 43, "Pd 4d": 39, "Np 5f": 11, "Np 6d": 2, "the rest": 6}, "states_at_the_fermi_level_per_eV_per_atom_of_its_element": {"Pd 4d": 1.0, "Np 6d": 0.082, "Np 5f": 0.56, "Se 4p": 0.54}}, "ground_state": {"method": "r²SCAN+rVV10", "program": "our DFT code", "energy_above_hull_meV_per_atom": 66, "magnetic_order": "ferromagnetic", "kind_of_order_is_decided_in_this_method": false}, "notes_on_the_results": {"notes": ["Part of Np 6d lies far down, among the s bands, which pull its lower mark down to −12.8 eV, and can pull its centre too, which comes out at −4.05 eV, so neither is given as a value.", "Within 1.5 eV of the Fermi level the density of states, per eV and atom and averaged over about 0.1 eV, is highest (1.13) at −0.65 eV. Within 1.5 eV of the Fermi level it is lowest (0.12) at +0.45 eV."]}, "run_times": {"this_property": ["Our DFT code, r²SCAN+rVV10 single point with density of states (18 atoms, 5×5×5 k-mesh, 810-point k-mesh for the density of states, spin-polarised): 13 min on 32 vCPUs (Intel Xeon).", "Our DFT code, r²SCAN+rVV10 single point with density of states (18 atoms, 448 k-points, 810-point k-mesh for the density of states, spin-polarised): 43 min on 16 vCPUs (Intel Xeon).", "Together these used 19 vCPU-hours."]}}